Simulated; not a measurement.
{"series": "Ions by the loss of Me from MMe3(SMe2), in the gas", "what_changes": "the central atom, M", "about": "These values are gathered from the members' own records, and the series may have further members that aren't given here. A pair of members is compared in the methods that have both. The methods disagree on it if two put it in opposite orders, each by more than any stated margin, and it's otherwise too close to tell if one is within that margin. Signs are counted likewise. A percentage is null where the mean size is within the margin. Agreement between methods doesn't show that they're right.", "quantities": [{"quantity": "the threshold at 0 K of dissociative attachment, with the electron on what is lost, in eV", "methods_and_checks": ["A threshold is the least energy that an electron has to bring for the parts at rest, with no barrier or resonance calculated, and a negative one means that the step gives out energy. Single points in PySCF, in a triple-zeta basis with diffuse functions (quadruple zeta for CCSD(T)), on ωB97X-D3(BJ) structures, with a shared spin–orbit shift and, unless the value is vertical, zero-point energy. A member may never have been made. Each ion has the lowest form that any start reached. Other isomers weren't searched for, and may lie lower. Thresholds of attachment aren't checked against measurements."], "members": [{"member": "e⁻ + BMe3(SMe2) → BMe2(SMe2) + CH3⁻", "ωB97M-V": 3.78, "PBE0-D3(BJ)": 3.67, "r²SCAN-D4": 3.48, "B2GP-PLYP-D3(BJ)": 3.76, "CCSD(T)": 3.76}, {"member": "e⁻ + AlMe3(SMe2) → AlMe2(SMe2) + CH3⁻", "ωB97M-V": 3.69, "PBE0-D3(BJ)": 3.51, "r²SCAN-D4": 3.41, "B2GP-PLYP-D3(BJ)": 3.59, "CCSD(T)": 3.54}, {"member": "e⁻ + GaMe3(SMe2) → GaMe2(SMe2) + CH3⁻", "ωB97M-V": 3.25, "PBE0-D3(BJ)": 3.23, "r²SCAN-D4": 3.11, "B2GP-PLYP-D3(BJ)": 3.29, "CCSD(T)": 3.25}, {"member": "e⁻ + InMe3(SMe2) → InMe2(SMe2) + CH3⁻", "ωB97M-V": 2.79, "PBE0-D3(BJ)": 2.78, "r²SCAN-D4": 2.64, "B2GP-PLYP-D3(BJ)": 2.81, "CCSD(T)": 2.76}], "agreement": {"margin": 0.05, "all methods": {"on_each_member's_sign": {"agree": 4, "disagree": 0}, "on_each_pair's_order": {"agree": 6, "disagree": 0}}, "PBE0-D3(BJ) against ωB97M-V": {"on_each_member's_sign": {"agree": 4, "disagree": 0}, "on_each_pair's_order": {"agree": 6, "disagree": 0}, "mean_difference": -0.08, "mean_absolute_difference_as_percent_of_the_mean_size": 2.4, "mean_absolute_difference_in_changes_between_members_as_percent_of_their_mean_size": 17.6}, "r²SCAN-D4 against ωB97M-V": {"on_each_member's_sign": {"agree": 4, "disagree": 0}, "on_each_pair's_order": {"agree": 6, "disagree": 0}, "mean_difference": -0.217, "mean_absolute_difference_as_percent_of_the_mean_size": 6.4, "mean_absolute_difference_in_changes_between_members_as_percent_of_their_mean_size": 17.9}, "B2GP-PLYP-D3(BJ) against ωB97M-V": {"on_each_member's_sign": {"agree": 4, "disagree": 0}, "on_each_pair's_order": {"agree": 6, "disagree": 0}, "mean_difference": -0.015, "mean_absolute_difference_as_percent_of_the_mean_size": 1.3, "mean_absolute_difference_in_changes_between_members_as_percent_of_their_mean_size": 13.5}, "CCSD(T) against ωB97M-V": {"on_each_member's_sign": {"agree": 4, "disagree": 0}, "on_each_pair's_order": {"agree": 6, "disagree": 0}, "mean_difference": -0.05, "mean_absolute_difference_as_percent_of_the_mean_size": 1.5, "mean_absolute_difference_in_changes_between_members_as_percent_of_their_mean_size": 13.5}}}, {"quantity": "the threshold at 0 K of dissociative ionisation, in eV", "methods_and_checks": ["A threshold is the least energy that an electron has to bring for the parts at rest, with no barrier or resonance calculated, and a negative one means that the step gives out energy. Single points in PySCF, in a triple-zeta basis with diffuse functions (quadruple zeta for CCSD(T)), on ωB97X-D3(BJ) structures, with a shared spin–orbit shift and, unless the value is vertical, zero-point energy. A member may never have been made. Each ion has the lowest form that any start reached. Other isomers weren't searched for, and may lie lower. The check that follows covers only the members that are marked as within it. On 16 measured thresholds of dissociative ionisation (of halomethanes, three hydrides and three carbonyls), ωB97M-V is off by a mean of 0.25 eV (2.1%), which passes the limit of 3% that was set beforehand, as do its trends."], "members": [{"member": "e⁻ + BMe3(SMe2) → BMe2(SMe2)⁺ + CH3 + 2 e⁻", "ωB97M-V": 8.65, "PBE0-D3(BJ)": 8.58, "r²SCAN-D4": 8.41, "B2GP-PLYP-D3(BJ)": 8.55, "CCSD(T)": 8.72}, {"member": "e⁻ + AlMe3(SMe2) → AlMe2(SMe2)⁺ + CH3 + 2 e⁻", "ωB97M-V": 8.49, "PBE0-D3(BJ)": 8.39, "r²SCAN-D4": 8.3, "B2GP-PLYP-D3(BJ)": 8.39, "CCSD(T)": 8.53}, {"member": "e⁻ + GaMe3(SMe2) → GaMe2(SMe2)⁺ + CH3 + 2 e⁻", "ωB97M-V": 8.19, "PBE0-D3(BJ)": 8.06, "r²SCAN-D4": 7.98, "B2GP-PLYP-D3(BJ)": 8.11, "CCSD(T)": 8.26}, {"member": "e⁻ + InMe3(SMe2) → InMe2(SMe2)⁺ + CH3 + 2 e⁻", "ωB97M-V": 7.87, "PBE0-D3(BJ)": 7.69, "r²SCAN-D4": 7.6, "B2GP-PLYP-D3(BJ)": 7.73, "CCSD(T)": 7.89}], "agreement": {"margin": 0.05, "all methods": {"on_each_member's_sign": {"agree": 4, "disagree": 0}, "on_each_pair's_order": {"agree": 6, "disagree": 0}}, "PBE0-D3(BJ) against ωB97M-V": {"on_each_member's_sign": {"agree": 4, "disagree": 0}, "on_each_pair's_order": {"agree": 6, "disagree": 0}, "mean_difference": -0.12, "mean_absolute_difference_as_percent_of_the_mean_size": 1.4, "mean_absolute_difference_in_changes_between_members_as_percent_of_their_mean_size": 13.6}, "r²SCAN-D4 against ωB97M-V": {"on_each_member's_sign": {"agree": 4, "disagree": 0}, "on_each_pair's_order": {"agree": 6, "disagree": 0}, "mean_difference": -0.227, "mean_absolute_difference_as_percent_of_the_mean_size": 2.7, "mean_absolute_difference_in_changes_between_members_as_percent_of_their_mean_size": 10.2}, "B2GP-PLYP-D3(BJ) against ωB97M-V": {"on_each_member's_sign": {"agree": 4, "disagree": 0}, "on_each_pair's_order": {"agree": 6, "disagree": 0}, "mean_difference": -0.105, "mean_absolute_difference_as_percent_of_the_mean_size": 1.3, "mean_absolute_difference_in_changes_between_members_as_percent_of_their_mean_size": 6.8}, "CCSD(T) against ωB97M-V": {"on_each_member's_sign": {"agree": 4, "disagree": 0}, "on_each_pair's_order": {"agree": 6, "disagree": 0}, "mean_difference": 0.05, "mean_absolute_difference_as_percent_of_the_mean_size": 0.6, "mean_absolute_difference_in_changes_between_members_as_percent_of_their_mean_size": 6.8}}}, {"quantity": "the threshold at 0 K of dissociative attachment, with the electron on what remains, in eV", "methods_and_checks": ["A threshold is the least energy that an electron has to bring for the parts at rest, with no barrier or resonance calculated, and a negative one means that the step gives out energy. Single points in PySCF, in a triple-zeta basis with diffuse functions (quadruple zeta for CCSD(T)), on ωB97X-D3(BJ) structures, with a shared spin–orbit shift and, unless the value is vertical, zero-point energy. A member may never have been made. Each ion has the lowest form that any start reached. Other isomers weren't searched for, and may lie lower. Thresholds of attachment aren't checked against measurements."], "members": [{"member": "e⁻ + BMe3(SMe2) → BMe2(SMe2)⁻ (rearranged) + CH3", "note": "BMe2(SMe2)⁻ has 1 stretched or broken S–C bond (2.86 Å) and 1 new B–C contact at a bonding distance (1.64 Å). So this value isn't comparable with an intact ion's. That form came from a start with a ligand already split, which anions with most other ligands didn't have.", "ωB97M-V": 0.16, "PBE0-D3(BJ)": 0.21, "r²SCAN-D4": 0.01, "B2GP-PLYP-D3(BJ)": 0.11, "CCSD(T)": 0.06}, {"member": "e⁻ + AlMe3(SMe2) → AlMe2(SMe2)⁻ (rearranged) + CH3", "note": "AlMe2(SMe2)⁻ has 1 stretched or broken S–C bond (3.51 Å) and 1 new Al–C contact at a bonding distance (2.01 Å). So this value isn't comparable with an intact ion's. That form came from a start with a ligand already split, which anions with most other ligands didn't have.", "ωB97M-V": -0.25, "PBE0-D3(BJ)": -0.21, "r²SCAN-D4": -0.43, "B2GP-PLYP-D3(BJ)": -0.32, "CCSD(T)": -0.37}, {"member": "e⁻ + GaMe3(SMe2) → GaMe2(SMe2)⁻ (rearranged) + CH3", "note": "GaMe2(SMe2)⁻ has 1 stretched or broken C–S bond (3.52 Å) and 1 new Ga–C contact at a bonding distance (2.02 Å). So this value isn't comparable with an intact ion's. That form came from a start with a ligand already split, which anions with most other ligands didn't have.", "ωB97M-V": -0.06, "PBE0-D3(BJ)": -0.03, "r²SCAN-D4": -0.24, "B2GP-PLYP-D3(BJ)": -0.13, "CCSD(T)": -0.17}, {"member": "e⁻ + InMe3(SMe2) → InMe2(SMe2)⁻ (rearranged) + CH3", "note": "InMe2(SMe2)⁻ has 1 stretched or broken C–S bond (3.76 Å) and 1 new In–C contact at a bonding distance (2.20 Å). So this value isn't comparable with an intact ion's. That form came from a start with a ligand already split, which anions with most other ligands didn't have.", "ωB97M-V": -0.13, "PBE0-D3(BJ)": -0.09, "r²SCAN-D4": -0.31, "B2GP-PLYP-D3(BJ)": -0.19, "CCSD(T)": -0.23}], "agreement": {"margin": 0.05, "all methods": {"on_each_member's_sign": {"agree": 2, "disagree": 0, "too_close_to_tell": 2}, "on_each_pair's_order": {"agree": 6, "disagree": 0}}, "PBE0-D3(BJ) against ωB97M-V": {"on_each_member's_sign": {"agree": 3, "disagree": 0, "too_close_to_tell": 1}, "on_each_pair's_order": {"agree": 6, "disagree": 0}, "mean_difference": 0.04, "mean_absolute_difference_as_percent_of_the_mean_size": 26.7, "mean_absolute_difference_in_changes_between_members_as_percent_of_their_mean_size": 4.6}, "r²SCAN-D4 against ωB97M-V": {"on_each_member's_sign": {"agree": 3, "disagree": 0, "too_close_to_tell": 1}, "on_each_pair's_order": {"agree": 6, "disagree": 0}, "mean_difference": -0.172, "mean_absolute_difference_as_percent_of_the_mean_size": 115.0, "mean_absolute_difference_in_changes_between_members_as_percent_of_their_mean_size": 6.9}, "B2GP-PLYP-D3(BJ) against ωB97M-V": {"on_each_member's_sign": {"agree": 4, "disagree": 0}, "on_each_pair's_order": {"agree": 6, "disagree": 0}, "mean_difference": -0.0625, "mean_absolute_difference_as_percent_of_the_mean_size": 41.7, "mean_absolute_difference_in_changes_between_members_as_percent_of_their_mean_size": 5.4}, "CCSD(T) against ωB97M-V": {"on_each_member's_sign": {"agree": 4, "disagree": 0}, "on_each_pair's_order": {"agree": 6, "disagree": 0}, "mean_difference": -0.108, "mean_absolute_difference_as_percent_of_the_mean_size": 71.7, "mean_absolute_difference_in_changes_between_members_as_percent_of_their_mean_size": 5.4}}}]}